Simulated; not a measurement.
{"formula": "Ba4SrLa3Te8", "space_group": "R-3m", "property": "relaxed structure and formation energy", "method": {"name": "r²SCAN+rVV10", "program": "dft"}, "notes": ["A learned potential took the relaxation's first steps, and DFT finished it. No distortion of lower symmetry was looked for, except any that an order of spins or orbitals brings, so the crystal may be unstable against one.", "The values with spin–orbit coupling rest on a further run, with no atom moved. All the others leave it out.", "The hull is built from a list of measured and predicted phases of these elements, in the same method. Most of those were relaxed by a learned potential and then loosely by DFT, which in a few left the potential's cell as it was.", "The states at the Fermi level are averaged over about 0.1 eV.", "A label such as Ba1 counts that element's sites, in the structure's order.", "Our list of phases has no other structure of this formula, so none was compared."], "structure": {"cell": {"a": 9.461, "c": 23.601}, "sites": [["Ba", "3a", 0, 0, 0], ["Ba", "9e", 0.5, 0, 0], ["Sr", "3b", 0, 0, 0.5], ["La", "9d", 0.5, 0, 0.5], ["Te", "6c", 0, 0, 0.2434], ["Te", "18h", 0.1651, 0.8349, 0.0896]], "relaxed_in": "r²SCAN+rVV10", "before_relaxation": {"source": "a calculated one from the Alexandria database", "space_group": "R-3m", "cell": {"a": 9.526, "c": 23.761}, "sites": [["Ba", "3a", 0, 0, 0], ["Ba", "9e", 0.5, 0, 0], ["Sr", "3b", 0, 0, 0.5], ["La", "9d", 0.5, 0, 0.5], ["Te", "6c", 0, 0, 0.2427], ["Te", "18h", 0.1647, 0.8353, 0.0902]]}}, "values": {"formation_energy_eV_per_atom": -1.975, "energy_above_hull_meV_per_atom": 28, "cohesive_energy_eV_per_atom": 4.7, "band_gap_eV": 0.0, "states_at_fermi_level_per_eV_per_atom": 0.43, "unenhanced_sommerfeld_coefficient_mJ_per_K2_per_mol_of_atoms": 1.01, "density_g_per_cm3": 5.65, "volume_Å3_per_atom": 38.11, "magnetic_order": "none", "formation_energy_with_spin_orbit_eV_per_atom": -1.969, "band_gap_with_spin_orbit_eV": 0.0, "states_at_fermi_level_with_spin_orbit_per_eV_per_atom": 0.43, "dimensions_of_bonding": 3, "is_polar": false, "nearest_neighbours_Å": {"La–Te": 3.27, "Sr–Te": 3.3, "Ba–Te": 3.43}, "neighbours": {"Ba1": "6 Te at 3.43 Å [BaTe₆ octahedron, angles 86 to 94°]", "Ba2": "6 Te at 3.46 Å [BaTe₆ octahedron, angles 86 to 94°]", "Sr": "6 Te at 3.30 Å [SrTe₆ octahedron]", "La": "6 Te (4 at 3.27 and 2 at 3.28 Å) [LaTe₆ octahedron]", "Te1": "3 La at 3.28 Å and 3 Ba at 3.46 Å", "Te2": "2 La at 3.27 Å, 1 Sr at 3.30 Å and 3 Ba (1 at 3.43 and 2 at 3.46 Å)"}, "lowest_mixture_of_other_formulas": [{"formula": "BaTe", "space_group": "Fm-3m", "share_of_atoms": 0.5, "formation_energy_eV_per_atom": -2.114, "structure_is_from": "the Materials Project"}, {"formula": "LaTe", "space_group": "Fm-3m", "share_of_atoms": 0.375, "formation_energy_eV_per_atom": -1.842, "structure_is_from": "the Materials Project"}, {"formula": "SrTe", "space_group": "Fm-3m", "share_of_atoms": 0.125, "formation_energy_eV_per_atom": -2.04, "structure_is_from": "the Materials Project"}], "energy_above_that_mixture_meV_per_atom": 28}, "notes_on_the_results": {"notes": ["Through its 6 Te, Ba1 shares edges with 6 Ba and 6 La, and corners with 6 Sr. Through its 6 Te, Ba2 shares edges with 6 Ba, 2 Sr and 4 La, and corners with 6 La. Through its 6 Te, Sr shares edges with 6 Ba and 6 La, and corners with 6 Ba. Through its 6 Te, La shares edges with 6 Ba, 2 Sr and 4 La, and corners with 6 Ba.", "The formation energy is relative to bcc Ba, fcc Sr (ferromagnetic in r²SCAN+rVV10, unlike the real metal; the moments lower that metal by about 8 meV per Sr atom), double hcp La and trigonal Te.", "No lower state came from starting with parallel or opposed spins. The first, coarse run had moments, which died in the relaxation."], "on_the_method": {"known_error": "On compounds with a large volume per atom in our tests, it missed measured formation enthalpies by 0.06 eV per atom and volumes by 1.7% on average. Its competing phases and elements may have used any of our builds. Put on one zero, their energies agreed within 0.13 meV per atom in nine of ten, but about one magnetic run in fifty ended in another state."}}, "run_times": {"relaxation_and_ground_state": ["The learned potential PET-MAD, first guess at the structure, which DFT may not use (16 atoms): 13 s on 4 vCPUs (AMD EPYC).", "r²SCAN+rVV10 single point, 2 runs (16 atoms): 30 s (4×4×4 k-mesh, light settings) and 34 s (16 k-points, spin-polarised) on 4 vCPUs (Intel Xeon).", "r²SCAN+rVV10 single point, 6 runs (spin-polarised, light settings): from 11 s (16 atoms, 4×4×4 k-mesh) to 65 s (32 atoms, 32 k-points) on 16 vCPUs (Intel Xeon), summing to 2.9 min.", "r²SCAN+rVV10 relaxation, 3 runs (16 atoms): from 50 s to 56 s (both of those: 4×4×4 k-mesh, spin-polarised, 5 steps) on 16 vCPUs (Intel Xeon), summing to 2.6 min.", "r²SCAN+rVV10 single point with band energies (16 atoms, 108 k-points, bands at 60 k-points): 43 s on 16 vCPUs (Intel Xeon).", "r²SCAN+rVV10 single point with density of states (16 atoms, 3×3×3 k-mesh, 6×6×6 k-mesh for the density of states): 18 s on 16 vCPUs (Intel Xeon).", "r²SCAN+rVV10+SOC single point with density of states (16 atoms, 3×3×3 k-mesh, 6×6×6 k-mesh for the density of states): 66 s on 16 vCPUs (Intel Xeon).", "Together these used 2.1 vCPU-hours."]}}